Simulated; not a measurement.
{"formula": "Pd5Pt2Au5", "space_group": "C2/m", "property": "relaxed structure and formation energy", "method": {"name": "r²SCAN", "program": "our DFT code", "known_error": "On alloys and other crystals with few anions or none in our tests, it missed measured formation enthalpies by 0.05 eV per atom and volumes by 1.5% on average. Its competing phases and elements may have used any of our builds. Put on one zero, their energies agreed within 0.13 meV per atom in nine of ten, but about one magnetic run in fifty ended in another state."}, "notes": ["A learned potential took the relaxation's first steps, and DFT finished it. No distortion of lower symmetry was looked for, except any that an order of spins or orbitals brings, so the crystal may be unstable against one.", "The values with spin–orbit coupling rest on a further run, with no atom moved. All the others leave it out. In our tests on six compounds, our DFT code and VASP differed by 0.01 eV per atom on average in the coupling's effect on the formation energy.", "The hull is built from a list of measured and predicted phases of these elements, in the same method. Most of those were relaxed by a learned potential and then loosely by DFT, which in a few left the potential's cell as it was.", "In our tests the cohesive energies of 22 transition metals missed by 0.4 eV per atom on average, and a compound carries its elements' errors in proportion.", "The states at the Fermi level are averaged over about 0.1 eV.", "A label such as Pd1 counts that element's sites, in the structure's order.", "The formation energy is relative to fcc Pd (ferromagnetic in r²SCAN, unlike the real metal; the moments lower that metal by about 10 meV per Pd atom), fcc Pt and fcc Au.", "Our list of phases has no other structure of this formula, so none was compared."], "values": {"formation_energy_eV_per_atom": -0.051, "energy_above_hull_meV_per_atom": 41, "cohesive_energy_eV_per_atom": 4.13, "band_gap_eV": 0.0, "states_at_fermi_level_per_eV_per_atom": 0.76, "unenhanced_sommerfeld_coefficient_mJ_per_K2_per_mol_of_atoms": 1.8, "density_g_per_cm3": 16.48, "volume_Å3_per_atom": 16.01, "magnetic_order": "none", "formation_energy_with_spin_orbit_eV_per_atom": -0.064, "band_gap_with_spin_orbit_eV": 0.0, "states_at_fermi_level_with_spin_orbit_per_eV_per_atom": 0.71, "dimensions_of_bonding": 3, "is_polar": false, "nearest_neighbours_Å": {"Pt–Pt": 2.77, "Pd–Au": 2.8, "Pd–Pd": 2.8}, "neighbours": {"Pd1": "6 Au (4 at 2.82 and 2 at 2.85 Å), 4 Pt at 2.83 Å and 2 Pd at 2.84 Å [cuboctahedron]", "Pd2": "6 Au (4 at 2.80 and 2 at 2.84 Å), 3 Pt (2 at 2.81 and 1 at 2.82 Å) and 3 Pd (1 at 2.84, 1 at 2.86 and 1 at 2.88 Å) [cuboctahedron]", "Pd3": "4 Pd (2 at 2.80, 1 at 2.86 and 1 at 2.88 Å) and 8 Au at 2.81 to 2.87 Å [cuboctahedron]", "Pt": "2 Pt at 2.77 Å, 5 Pd (2 at 2.81, 1 at 2.82 and 2 at 2.83 Å) and 5 Au (1 at 2.83, 3 at 2.84 and 1 at 2.88 Å) [cuboctahedron]", "Au1": "8 Pd (4 at 2.81 and 4 at 2.84 Å) and 4 Au (2 at 2.84 and 2 at 2.85 Å) [cuboctahedron]", "Au2": "6 Pd at 2.80 to 2.85 Å, 3 Au (2 at 2.82 and 1 at 2.84 Å) and 3 Pt (1 at 2.83 and 2 at 2.84 Å) [cuboctahedron]", "Au3": "7 Pd at 2.80 to 2.87 Å, 3 Au (2 at 2.82 and 1 at 2.85 Å) and 2 Pt at 2.84 and 2.88 Å [cuboctahedron]"}, "lowest_mixture_of_other_formulas": [{"formula": "PdAu", "space_group": "I4_1/amd", "share_of_atoms": 0.833, "formation_energy_eV_per_atom": -0.111, "structure_is_from": "our own calculations"}, {"formula": "Pt", "share_of_atoms": 0.167}], "energy_above_that_mixture_meV_per_atom": 41}, "structure": {"cell": {"a": 12.001, "b": 3.942, "c": 9.064, "beta": 116.35}, "sites": [["Pd", "2a", 0, 0, 0], ["Pd", "4i", 0.0845, 0, 0.7525], ["Pd", "4i", 0.1667, 0, 0.499], ["Pt", "4i", 0.3314, 0, 0.001], ["Au", "2d", 0, 0.5, 0.5], ["Au", "4i", 0.2505, 0, 0.2507], ["Au", "4i", 0.4184, 0, 0.7518]], "relaxed_in": "r²SCAN", "before_relaxation": {"source": "a calculated one from the Alexandria database", "space_group": "C2/m", "cell": {"a": 12.128, "b": 3.996, "c": 9.111, "beta": 116.49}, "sites": [["Pd", "2a", 0, 0, 0], ["Pd", "4i", 0.0845, 0, 0.7527], ["Pd", "4i", 0.1666, 0, 0.499], ["Pt", "4i", 0.3312, 0, 0.0008], ["Au", "2d", 0, 0.5, 0.5], ["Au", "4i", 0.2505, 0, 0.2505], ["Au", "4i", 0.4184, 0, 0.752]]}}, "notes_on_the_results": {"notes": ["No lower state came from starting with parallel or opposed spins."]}, "run_times": {"relaxation_and_ground_state": ["The learned potential PET-MAD, first guess at the structure, which DFT may not use (12 atoms): 14 s on 4 vCPUs (AMD EPYC).", "Our DFT code, r²SCAN single point, 6 runs (12 atoms): from 14 s to 49 s (both of those: 240 k-points, light settings) on 4 vCPUs, summing to 3.5 min.", "Our DFT code, r²SCAN single point, 18 runs: from 10 s (12 atoms, 189 k-points, spin-polarised, light settings) to 83 s (24 atoms, 120 k-points, spin-polarised, light settings) on 16 vCPUs, summing to 8.3 min.", "Our DFT code, r²SCAN relaxation (12 atoms, 240 k-points, 6 steps): 20 s on 16 vCPUs (Intel Xeon).", "Our DFT code, r²SCAN single point with band energies (12 atoms, 240 k-points, bands at 314 k-points): 17 s on 16 vCPUs (AMD EPYC).", "Our DFT code, r²SCAN single point with density of states (12 atoms, 108 k-points, 864-point k-mesh for the density of states): 19 s on 16 vCPUs (Intel Xeon).", "Our DFT code, r²SCAN+SOC single point with density of states (12 atoms, 108 k-points, 864-point k-mesh for the density of states): 2.2 min on 16 vCPUs (Intel Xeon).", "Together these used 3.3 vCPU-hours."]}}